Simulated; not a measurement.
{"formula": "Ba2ZnGa", "space_group": "P2_1/m", "property": "plasma frequency and Fermi velocity", "method": {"name": "r²SCAN", "program": "The DFT code and BoltzTraP2 26.3.1", "known_error": "In our tests on 28 metals, its plasma frequencies missed the measured ones by 13% in the median and were mostly too high, most of all in the magnets Fe and FeSn, at 1.7 and 2.6 times the measured."}, "notes": ["BoltzTraP2 interpolated the bands from 205 irreducible k-points. The sums over the Fermi surface are at 300 K, without spin–orbit coupling. The plasma frequency is Drude's, unscreened. All electrons are taken to have one mean free path λ, which isn't calculated. Correlations that make electrons heavier are left out.", "These are the figures of the magnetic order that is given, and can change much with that order."], "caution": "The crystal's structure or ground state is in some doubt; see the notes after the results.", "values": {"plasma_frequency_eV": 2.47, "rms_fermi_velocity_1e5_m_per_s": 3.35, "resistivity_times_mean_free_path_1e-16_ohm_m2": 28.9, "lowest_plasma_frequency_eV": 1.64, "highest_plasma_frequency_eV": 3.46, "resistivity_times_mean_free_path_along_best_axis_1e-16_ohm_m2": 15.7, "resistivity_times_mean_free_path_along_worst_axis_1e-16_ohm_m2": 55.8, "spin_polarisation_of_current_percent": 6}, "structure": {"cell": {"a": 6.114, "b": 4.644, "c": 9.793, "beta": 97.8}, "sites": [["Ba", "2e", 0.2246, 0.25, 0.4202], ["Ba", "2e", 0.73, 0.25, 0.9293], ["Zn", "2e", 0.6924, 0.25, 0.2726], ["Ga", "2e", 0.1927, 0.25, 0.7682]], "relaxed_in": "r²SCAN", "starting_structure": "a calculated one from the Alexandria database"}, "ground_state": {"method": "r²SCAN", "program": "dft", "energy_above_hull_meV_per_atom": 6, "magnetic_order": "ferromagnetic", "kind_of_order_is_decided_in_this_method": false}, "notes_on_the_results": {"notes": ["The plasma frequency is 3.46 eV along b, 1.90 normal to the bc plane and 1.64 along c, with a root mean square of 2.47.", "The resistivity times λ is 15.7 × 10⁻¹⁶ Ω m² along b, 45.3 at 5° from the normal to the bc plane and 55.8 at 5° from c, with a harmonic mean of 28.9.", "The mean plasma frequency is 1.79 eV for the majority spin and 1.70 eV for the minority spin, which add in squares. In these sums the two spins have 0.44 and 0.28 states per eV and atom, with root-mean-square velocities of 3.11 and 3.71 × 10⁵ m/s. With one relaxation time, the current's spin polarisation is 6%, in favour of the majority spin.", "The remaining notes are on the crystal's structure and ground state.", "Learned potentials relaxed some other structures of this formula and put them higher, and DFT didn't calculate them, so one may still be lower.", "The magnetic order is undecided, since the lowest states are too close to rank with confidence. DFT often gives a metal weak moments that the real one lacks, so this one's may not be real."]}, "run_times": {"this_property": ["r²SCAN single point with band energies, 3 runs (8 atoms, 324 k-points, spin-polarised): from 29 s (bands at 87 k-points) to 37 s (bands at 205 k-points) on 16 vCPUs (AMD EPYC), summing to 95 s.", "BoltzTraP2, band interpolation and Boltzmann transport, 2 runs (8 atoms, 12 bands): 4 s (87 irreducible k-points) and 4 s (205 irreducible k-points) on 4 vCPUs (Intel Xeon).", "Together these used 26 vCPU-minutes."]}}